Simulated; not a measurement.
{"formula": "Ge4SbTe5", "space_group": "Immm", "property": "orbital make-up of the electronic states", "method": {"name": "r²SCAN+rVV10, with Löwdin's projections of the states", "program": "our DFT code", "known_error": "In our tests on 61 crystals, our DFT code and VASP agreed within 0.05 eV on a centre and 1 point on a share nine times in ten, but another choice of orbitals often changes a share by 10 to 60% of itself, and typically moves a centre by 0.1 eV, or by 0.3 for an early metal's d and 0.7 for a metal's p."}, "notes": ["Our DFT code projects the states on free atoms' orbitals, made orthogonal by Löwdin's method, and our own script averages over energy, so counts and shares are approximate.", "A shell's centre is the mean energy of the middle 80% of its filled states, over all its element's atoms, and its marks are the means around their 10% and 90% points. Its count includes its share of the bonds, so a formally empty shell has one too.", "Energies are from the Fermi level, and states are counted down to −17 eV. A shell may have gaps between its marks, so its centre is a mean and needn't be a level. Weight in a distant band can pull a mark far out, and the centre too.", "Densities of states are of both spins, and are converged to about 5%, except beside narrow peaks and in dips. Those at the Fermi level are averaged over about 0.1 eV, so beside a steep edge they take in its tail.", "The rest of the states lies in shells that aren't named, such as most elements' outer s, or in no orbital, as between the atoms.", "These states are calculated without spin–orbit coupling, which would split Sb 5p and Te 5p."], "values": {"filled_shells": {"Ge 4s": {"electrons_per_atom": 1.9, "centre_eV": -7.96, "lower_mark_eV": -11.5, "upper_mark_eV": -2.0}, "Ge 4p": {"electrons_per_atom": 2.2, "centre_eV": null, "lower_mark_eV": null, "upper_mark_eV": -1.3}, "Sb 5s": {"electrons_per_atom": 1.9, "centre_eV": -9.38, "lower_mark_eV": -13.0, "upper_mark_eV": -3.0}, "Sb 5p": {"electrons_per_atom": 3.0, "centre_eV": -3.93, "lower_mark_eV": null, "upper_mark_eV": -0.6}, "Te 5s": {"electrons_per_atom": 1.8, "centre_eV": -11.94, "lower_mark_eV": -13.4, "upper_mark_eV": -7.0}, "Te 5p": {"electrons_per_atom": 4.1, "centre_eV": -3.63, "lower_mark_eV": -7.8, "upper_mark_eV": -1.4}}, "states_at_the_fermi_level_per_eV_per_atom": 0.41, "mean_states_per_eV_per_atom_in_ranges_from_the_fermi_level": {"−1.5 to 0 eV": 0.31, "−0.3 to 0 eV": 0.31, "0 to 0.3 eV": 0.49, "0 to 1.5 eV": 0.53}, "shares_at_the_fermi_level_percent": {"Ge 4p": 49, "Sb 5p": 30, "Te 5p": 11, "Te 5s": 6, "Ge 4s": 1, "the rest": 3}, "states_at_the_fermi_level_per_eV_per_atom_of_its_element": {"Ge 4s": 0.014, "Ge 4p": 0.5, "Sb 5s": 0.011, "Sb 5p": 1.22, "Te 5s": 0.046, "Te 5p": 0.087}}, "structure": {"cell": {"a": 4.187, "b": 5.997, "c": 21.494}, "sites": [["Ge", "4i", 0, 0, 0.202], ["Ge", "4i", 0, 0, 0.3975], ["Sb", "2a", 0, 0, 0], ["Te", "2d", 0.5, 0, 0.5], ["Te", "4j", 0.5, 0, 0.1067], ["Te", "4j", 0.5, 0, 0.3016]], "relaxed_in": "r²SCAN+rVV10", "starting_structure": "a calculated one from the Alexandria database"}, "ground_state": {"method": "r²SCAN+rVV10", "program": "our DFT code", "energy_above_hull_meV_per_atom": 96, "magnetic_order": "none"}, "notes_on_the_results": {"notes": ["Part of Ge 4p lies far down, among the s bands, which pull its lower mark down to −11.0 eV, and can pull its centre too, which comes out at −4.27 eV, so neither is given as a value.", "Part of Sb 5p lies far down, among the s bands, which pull its lower mark down to −9.4 eV, so that isn't given as a value.", "Within 1.5 eV of the Fermi level the density of states, per eV and atom and averaged over about 0.1 eV, is highest (0.64) at −1.25 eV. Within 1.5 eV of the Fermi level it is lowest (0.017) at −0.50 eV."]}, "run_times": {"this_property": ["Our DFT code, r²SCAN+rVV10 single point with density of states (10 atoms, 9×9×9 k-mesh, 16×16×16 k-mesh for the density of states): 92 s on 16 vCPUs (AMD EPYC)."]}}